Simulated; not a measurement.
{"formula": "Zr2Ni3Zn9", "space_group": "C2/c", "property": "orbital make-up of the electronic states", "method": {"name": "r²SCAN, with Löwdin's projections of the states", "program": "our DFT code", "known_error": "In our tests on 61 crystals, our DFT code and VASP agreed within 0.05 eV on a centre and 1 point on a share nine times in ten, but another choice of orbitals often changes a share by 10 to 60% of itself, and typically moves a centre by 0.1 eV, or by 0.3 for an early metal's d and 0.7 for a metal's p."}, "notes": ["Our DFT code projects the states on free atoms' orbitals, made orthogonal by Löwdin's method, and our own script averages over energy, so counts and shares are approximate.", "A shell's centre is the mean energy of the middle 80% of its filled states, over all its element's atoms, and its marks are the means around their 10% and 90% points. Its count includes its share of the bonds, so a formally empty shell has one too.", "In our tests against measurement (in arXiv:1505.05245 and arXiv:2007.11150), r²SCAN put the d states of Zn and Cd 1.6 to 3.2 eV too high.", "Energies are from the Fermi level, and states are counted down to −12 eV, or −17 for Zr 4d and Zn 3d. A shell may have gaps between its marks, so its centre is a mean and needn't be a level. Weight in a distant band can pull a mark far out, and the centre too.", "Densities of states are of both spins, and are converged to about 5%, except beside narrow peaks and in dips. Those at the Fermi level are averaged over about 0.1 eV, so beside a steep edge they take in its tail.", "The rest of the states lies in shells that aren't named, such as most elements' outer s, or in no orbital, as between the atoms. Most metals' empty p shells aren't projected on, so their neighbours' counts and shares take in part of that weight."], "values": {"filled_shells": {"Zr 4d": {"electrons_per_atom": 3.7, "centre_eV": -2.01, "lower_mark_eV": -5.9, "upper_mark_eV": -0.3}, "Ni 3d": {"electrons_per_atom": 9.0, "centre_eV": -1.74, "lower_mark_eV": -3.0, "upper_mark_eV": -0.8}, "Zn 3d": {"electrons_per_atom": 10.0, "centre_eV": -7.36, "lower_mark_eV": -7.9, "upper_mark_eV": -6.8}}, "states_at_the_fermi_level_per_eV_per_atom": 0.4, "mean_states_per_eV_per_atom_in_ranges_from_the_fermi_level": {"−1.5 to 0 eV": 0.82, "−0.3 to 0 eV": 0.55, "0 to 0.3 eV": 0.42, "0 to 1.5 eV": 0.38}, "shares_at_the_fermi_level_percent": {"Zr 4d": 38, "Ni 3d": 23, "Zn 3d": 2, "the rest": 37}, "states_at_the_fermi_level_per_eV_per_atom_of_its_element": {"Zr 4d": 1.07, "Ni 3d": 0.42, "Zn 3d": 0.011}}, "structure": {"cell": {"a": 12.622, "b": 7.089, "c": 9.922, "beta": 115.79}, "sites": [["Zr", "8f", 0.167, 0.0788, 0.2422], ["Ni", "4c", 0.25, 0.25, 0], ["Ni", "8f", 0.0879, 0.2238, 0.5012], ["Zn", "4e", 0, 0.3441, 0.25], ["Zn", "8f", 0.0576, 0.0965, 0.9148], ["Zn", "8f", 0.1005, 0.4178, 0.057], ["Zn", "8f", 0.1124, 0.3156, 0.7442], ["Zn", "8f", 0.2191, 0.4142, 0.4275]], "relaxed_in": "r²SCAN", "starting_structure": "a calculated one from the Alexandria database"}, "ground_state": {"method": "r²SCAN", "program": "our DFT code", "energy_above_hull_meV_per_atom": 32, "magnetic_order": "none"}, "notes_on_the_results": {"notes": ["Within 1.5 eV of the Fermi level the density of states, per eV and atom and averaged over about 0.1 eV, is highest (1.89) at the lower end of that range. Within 1.5 eV of the Fermi level it is lowest (0.24) at +1.05 eV."]}, "run_times": {"this_property": ["Our DFT code, r²SCAN single point with density of states (28 atoms, 6×6×6 k-mesh, 11×11×11 k-mesh for the density of states): 7.0 min on 16 vCPUs (Intel Xeon)."]}}